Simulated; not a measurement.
{"material": "amorphous Nb₂O₅", "defect": "Ru in place of Nb", "method": "These results are calculated by density functional theory, in the hybrid HSE06 unless a key names another functional. The film is modelled by 6 periodic cells, with no surface, which were chosen from 8 for a low energy and a wide gap. First the learned potential PET-MAD-S 1.6 quenched them from the melt at about 60 K/ps, with springs to keep hot anions from pairing. r²SCAN then aged each by keeping whichever of over 100 local disturbances lowered it, and r²SCAN+rVV10 relaxed it to zero stress. Plain r²SCAN then relaxed its atoms once more. Each site is a random Nb atom of a cell. The film only relaxes about the defect, and isn't melted or annealed with it, so an impurity that was there during growth may be bonded otherwise. Our plane-wave PAW DFT code relaxed each charge at fixed volume and spin, first in r²SCAN (500 eV) from distorted starts and from the neighbouring charges' structures, and then in HSE06 (450 eV) from the best of those, at Γ. Spin–orbit coupling and zero-point motion are left out. Charged cells have Kumagai and Oba's correction, and vertical levels that of Gake et al., both in our own code, with the film's dielectric constants from perturbation theory in r²SCAN, at Γ in one to three of its cells.", "known_error": "In our tests, mostly on vacancies, H and main-group guests in oxides and nitrides, a site's thermodynamic level in HSE06 moved by 0.05 eV in VASP at the same structures (root mean square), by 0.2 in a cell four times as large, and by 0.2 with 60% more starts, which moved a mean of six sites by 0.1. Most hardly moved, and a few by 1 eV or more. Those starts moved HSE06's vertical levels by 0.4 eV, and formation energies in both HSE06 and r²SCAN by 0.2, apart from two sites in Si₃N₄. Where we compared them, HSE06's gaps of such cells lay from about 1.5 eV under measured ones (SiO₂ and AlN) to about 1 over (Nb₂O₅), so whether a level near an edge is in a real film's gap isn't settled.", "check_against_measurements": "In HSE06, eleven vertical levels in amorphous oxides were 0.9 eV from measured absorption, photoemission and detrapping energies (root mean square), which misses our bar of 0.6, though an absorption also has the attraction that these leave out. The error in a change was 1.2 eV, against 2.1 for predicting none. HSE06's thermodynamic levels in two silicate glasses failed against redox potentials in melts: under 80% of pairs were in order, and changes were worse than predicting none. A melt compensates each charge and these cells don't, and the errors follow the defect's charge, by about 1 eV for each unit.", "warnings": ["Some of these results are doubtful; see the notes after them."], "definitions": "A level is the Fermi level at which two relaxed charges are equal in energy, whatever barrier lies between them. A vertical level keeps the atoms of its first charge, and has no attraction between electron and hole. Each method's edges are its own highest filled and lowest empty levels of the same cell with nothing added. They can be tail states, and they and the film's own traps can lie on the miscoordinated atoms that a fast quench leaves. U is the level at which a charge gains an electron less that at which it loses one. It is given only at sites where every carrier is on or beside the defect, and the spin on the Ru changes in both steps with no bond between anions made or broken, so its mean needn't be the difference of the mean levels. A carrier counts as spread if under about half of it lies in a sphere of 15 atoms' volume. So small a cell can't hold a shallow, hydrogen-like state. A state with no unpaired electron is spin-restricted. Each method has its own state of each charge, which is the lowest that it found, except that one with a spread carrier has to be 0.7 eV lower to count, and one with a carrier trapped elsewhere 0.5 eV. Charges that weren't tried can be lower, as the film itself can trap further carriers. A bond is any contact within 0.45 Å of the covalent radii's sum that no third atom bridges at over 80°. Formation energies have the Fermi level at the method's own valence edge, and exchange atoms with hcp Ru and bcc Nb. They leave out what the glass itself gained, where undoing the defect shows a gain. If the Ru held all the change, its formal valence would be the charge plus 5. An atom's spin or share is that in its Voronoi cell.", "charges_tried": ["+1", "0", "−1", "−2", "−3"], "site": "4 of 6", "place_angstrom": [10.39, 7.79, 9.98], "bonds_of_the_Nb_that_was_there_in_r2scan": "O at 1.88, O at 1.89, O at 1.94, O at 2.05, O at 2.06, O at 2.12 Å", "the_host_cells_atoms_by_number_of_bonds_in_r2scan": {"Nb": {"5": 10, "6": 20}, "O": {"2": 56, "3": 18, "4": 1}}, "structure_before_relaxing_made_from_the_r2scan_host": {"lattice_angstrom": [[11.146, -0.055, -0.08], [-0.055, 11.798, -0.099], [-0.082, -0.099, 11.873]], "positions_angstrom": {"Nb1": [10.47, 2.58, 9.52], "Nb2": [3.68, 3.13, -0.03], "Nb3": [6.65, 0.6, 6.44], "Nb4": [0.26, 9.41, 7.47], "Nb5": [9.34, 5.57, 2.59], "Nb6": [5.37, 7.51, 9.48], "Nb7": [9.34, 8.76, 0.7], "Nb8": [3.93, 10.33, 2.14], "Nb9": [6.55, 10.57, 11.23], "Nb10": [3.1, 10.38, 9.17], "Nb11": [10.72, 11.57, 2.55], "Nb12": [5.12, 1.11, 9.78], "Nb13": [1.64, 2.27, 4.47], "Nb14": [2.14, 8.48, 4.59], "Nb15": [8.11, 5.39, 8.42], "Nb16": [1.86, 1.75, 8.07], "Nb17": [5.87, 4.78, 1.79], "Nb18": [5.63, 8.73, 5.91], "Nb19": [1.47, 5.82, 3.43], "Nb20": [4.78, 4.15, 8.22], "Nb21": [3.64, 6.84, 0.79], "Nb22": [1.7, 0.52, 11.79], "Nb23": [6.46, 5.13, 5.18], "Nb24": [0.69, 5.01, 11.75], "Nb25": [6.64, 7.96, 3.22], "Nb26": [9.17, 11.28, 8.78], "Nb27": [8.69, 2.43, 3.81], "Nb28": [9.97, 0.53, 5.99], "Nb29": [5.19, 1.92, 3.35], "O30": [2.79, 11.34, 1.15], "O31": [0.78, 3.27, 8.57], "O32": [10.88, 1.05, 7.68], "O33": [3.73, 1.15, 11.25], "O34": [7.71, 8.61, 1.93], "O35": [5.5, 10.5, 0.78], "O36": [5.22, 9.15, 3.36], "O37": [7.05, 2.05, 2.93], "O38": [9.3, 6.78, 8.54], "O39": [10.98, 8.51, 11.62], "O40": [3.54, 8.6, 1.35], "O41": [7.61, 10.67, 9.28], "O42": [3.34, 0.56, 8.66], "O43": [4.88, 2.85, 1.57], "O44": [8.71, 8.02, 10.79], "O45": [10.67, 11.26, 4.52], "O46": [3.74, 8.68, 8.97], "O47": [4.46, 7.05, 11.06], "O48": [5.46, 6.65, 2.04], "O49": [0.68, 8.82, 5.71], "O50": [0.25, 0.19, 0.81], "O51": [9.5, 3.63, 2.65], "O52": [5.95, 8.1, 7.56], "O53": [1.2, 4.05, 4.24], "O54": [2.27, 4.12, 11.06], "O55": [5.87, 1.33, 8.02], "O56": [7.53, 4.72, 1.22], "O57": [9.52, 0.96, 10.0], "O58": [4.6, 4.92, 0.31], "O59": [10.79, 3.33, 11.17], "O60": [5.64, 4.2, 3.63], "O61": [5.65, 6.83, 4.95], "O62": [2.4, 6.55, 4.9], "O63": [10.42, 2.09, 4.99], "O64": [6.57, 4.01, 8.55], "O65": [7.74, 6.12, 3.52], "O66": [3.76, 8.74, 5.72], "O67": [7.66, 5.62, 6.64], "O68": [9.22, 3.83, 8.86], "O69": [1.75, 1.43, 6.16], "O70": [8.4, 0.6, 7.42], "O71": [2.17, 2.29, 0.83], "O72": [9.35, 0.8, 2.59], "O73": [4.86, 10.95, 9.82], "O74": [3.19, 3.01, 7.8], "O75": [5.92, 10.69, 6.22], "O76": [4.64, 3.03, 10.05], "O77": [1.69, 10.52, 7.75], "O78": [6.51, 0.75, 10.94], "O79": [1.98, 6.66, 0.03], "O80": [2.07, 10.57, 10.63], "O81": [9.48, 6.91, 1.29], "O82": [2.92, 5.59, 2.27], "O83": [1.12, 1.07, 3.18], "O84": [2.67, 10.02, 3.59], "O85": [4.35, 5.82, 8.65], "O86": [4.84, 0.18, 3.02], "O87": [6.87, 6.36, 9.53], "O88": [1.31, 7.75, 3.05], "O89": [8.31, 10.37, 0.1], "O90": [0.3, 5.17, 1.65], "O91": [8.21, 0.77, 5.09], "O92": [1.15, 1.26, 10.05], "O93": [5.22, 4.37, 6.32], "O94": [7.29, 8.69, 4.86], "O95": [10.28, 9.82, 2.03], "O96": [6.2, 8.87, 10.42], "O97": [3.42, 2.43, 4.03], "O98": [10.58, 6.01, 3.82], "O99": [10.81, 5.98, 10.52], "O100": [10.35, 9.77, 9.21], "O101": [9.87, 10.46, 6.92], "O102": [5.71, 1.64, 5.25], "O103": [7.9, 3.68, 4.92], "O104": [0.57, 7.92, 8.5], "Ru105": [10.39, 7.79, 9.98]}}, "gap_in_hse06_ev": 4.3, "gap_in_r2scan_ev": 3.21, "levels": [{"charges": "+1/0", "above_valence_edge_in_hse06_ev": 1.33, "below_conduction_edge_in_hse06_ev": 2.97, "above_valence_edge_in_r2scan_ev": 0.88}, {"charges": "0/−1", "above_valence_edge_in_hse06_ev": 2.48, "below_conduction_edge_in_hse06_ev": 1.82, "above_valence_edge_in_r2scan_ev": 2.01}, {"charges": "−1/−2", "above_valence_edge_in_hse06_ev": 3.31, "below_conduction_edge_in_hse06_ev": 1.0, "above_valence_edge_in_r2scan_ev": 2.6}, {"charges": "−2/−3", "above_valence_edge_in_hse06_ev": 3.75, "below_conduction_edge_in_hse06_ev": 0.55, "above_valence_edge_in_r2scan_ev": 2.83}], "vertical_levels": [{"from_charge": "+1", "to_charge": "0", "above_valence_edge_in_hse06_ev": 2.45, "below_conduction_edge_in_hse06_ev": 1.85}, {"from_charge": "0", "to_charge": "+1", "above_valence_edge_in_hse06_ev": 0.37, "below_conduction_edge_in_hse06_ev": 3.93}, {"from_charge": "0", "to_charge": "−1", "above_valence_edge_in_hse06_ev": 3.39, "below_conduction_edge_in_hse06_ev": 0.91}, {"from_charge": "−1", "to_charge": "0", "above_valence_edge_in_hse06_ev": 1.64, "below_conduction_edge_in_hse06_ev": 2.66}, {"from_charge": "−1", "to_charge": "−2", "above_valence_edge_in_hse06_ev": 4.2, "below_conduction_edge_in_hse06_ev": 0.1}, {"from_charge": "−2", "to_charge": "−1", "above_valence_edge_in_hse06_ev": 2.49, "below_conduction_edge_in_hse06_ev": 1.81}, {"from_charge": "−3", "to_charge": "−2", "above_valence_edge_in_hse06_ev": 2.79, "below_conduction_edge_in_hse06_ev": 1.51}], "u_by_charge_in_hse06_ev": {"0": 1.15, "−1": 0.83, "−2": 0.44}, "states_in_hse06": [{"charge": "+1", "unpaired_electrons": 2, "carriers": "on or beside the defect", "lowest_of_the_charges_tried_at_fermi_levels": "below 1.33 eV", "formation_energy_in_r2scan_ev": 5.97, "correction_included_in_hse06_ev": 0.02, "bonds_of_the_added_Ru": "O at 1.74, O at 1.81, O at 1.84, O at 1.93, O at 2.00, O at 2.09 Å", "atoms_with_most_spin": [{"atom": "Ru105", "spin": 1.27}, {"atom": "O39", "spin": 0.38, "from_the_added_atom_angstrom": 1.8, "bonds": "Ru at 1.84, Nb at 2.04 Å"}], "other_minima": [{"uncorrected_energy_over_this_in_hse06_ev": 0.25, "unpaired_electrons": 0}, {"uncorrected_energy_over_this_in_hse06_ev": 0.28, "unpaired_electrons": 2}], "unpaired_electrons_tried_in_either_method": [0, 2], "starts": {"HSE06": 3, "r²SCAN": 11}, "largest_force_ev_per_angstrom": 0.044, "relaxed_positions_of_atoms_that_moved_over_0.15_angstrom": {"O49": [0.69, 8.73, 5.85], "O100": [10.15, 9.63, 9.19], "O104": [0.55, 7.96, 8.77]}}, {"charge": "0", "unpaired_electrons": 3, "carriers": "on or beside the defect", "lowest_of_the_charges_tried_at_fermi_levels": "above 1.33 eV and below 2.48 eV", "formation_energy_in_r2scan_ev": 6.86, "bonds_of_the_added_Ru": "O at 1.82, O at 1.85, O at 1.92, O at 1.99, O at 2.01, O at 2.02 Å", "atoms_with_most_spin": [{"atom": "Ru105", "spin": 1.97}, {"atom": "O44", "spin": 0.34, "from_the_added_atom_angstrom": 1.8, "bonds": "Ru at 1.82, Nb at 1.99 Å"}, {"atom": "O39", "spin": 0.28, "from_the_added_atom_angstrom": 1.9, "bonds": "Ru at 1.85, Nb at 1.98 Å"}], "unpaired_electrons_tried_in_either_method": [1, 3], "starts": {"HSE06": 1, "r²SCAN": 12}, "largest_force_ev_per_angstrom": 0.051, "relaxed_positions_of_atoms_that_moved_over_0.15_angstrom": {"O39": [10.9, 8.61, 11.52], "O44": [8.68, 7.87, 10.89], "O99": [10.71, 6.04, 10.63], "O100": [10.13, 9.62, 9.17], "O104": [0.61, 7.95, 8.71]}}, {"charge": "−1", "unpaired_electrons": 2, "carriers": "on or beside the defect", "lowest_of_the_charges_tried_at_fermi_levels": "above 2.48 eV and below 3.31 eV", "formation_energy_in_r2scan_ev": 8.87, "correction_included_in_hse06_ev": 0.05, "bonds_of_the_added_Ru": "O at 1.83, O at 1.95, O at 1.99, O at 2.01, O at 2.03, O at 2.06 Å", "atoms_with_most_spin": [{"atom": "Ru105", "spin": 1.44}, {"atom": "O44", "spin": 0.29, "from_the_added_atom_angstrom": 1.8, "bonds": "Ru at 1.83, Nb at 1.96 Å"}], "other_minima": [{"uncorrected_energy_over_this_in_hse06_ev": 0.72, "unpaired_electrons": 4}], "unpaired_electrons_tried_in_either_method": [0, 2, 4], "starts": {"HSE06": 2, "r²SCAN": 16}, "largest_force_ev_per_angstrom": 0.04, "relaxed_positions_of_atoms_that_moved_over_0.15_angstrom": {"O39": [10.9, 8.72, 11.59], "O44": [8.7, 7.86, 10.9], "O81": [9.55, 6.99, 1.43], "O99": [10.72, 6.02, 10.65], "O100": [10.18, 9.69, 9.19], "O104": [0.61, 7.96, 8.66]}}, {"charge": "−2", "unpaired_electrons": 1, "carriers": "on or beside the defect", "lowest_of_the_charges_tried_at_fermi_levels": "above 3.31 eV and below 3.75 eV", "formation_energy_in_r2scan_ev": 11.47, "correction_included_in_hse06_ev": 0.17, "bonds_of_the_added_Ru": "O at 1.98, O at 1.99, O at 2.00, O at 2.02, O at 2.04, O at 2.11 Å", "atoms_with_most_spin": [{"atom": "Ru105", "spin": 0.8}], "other_minima": [{"uncorrected_energy_over_this_in_hse06_ev": 0.24, "unpaired_electrons": 1}, {"uncorrected_energy_over_this_in_hse06_ev": 1.17, "unpaired_electrons": 3}], "unpaired_electrons_tried_in_either_method": [1, 3, 5], "starts": {"HSE06": 3, "r²SCAN": 14}, "largest_force_ev_per_angstrom": 0.027, "relaxed_positions_of_atoms_that_moved_over_0.15_angstrom": {"O39": [10.88, 8.75, 11.59], "O44": [8.65, 7.82, 10.98], "O81": [9.56, 6.99, 1.53], "O99": [10.71, 6.02, 10.72]}}, {"charge": "−3", "unpaired_electrons": 0, "carriers": "on or beside the defect", "lowest_of_the_charges_tried_at_fermi_levels": "above 3.75 eV", "formation_energy_in_r2scan_ev": 14.3, "correction_included_in_hse06_ev": 0.32, "bonds_of_the_added_Ru": "O at 2.01, O at 2.02, O at 2.02, O at 2.05, O at 2.12, O at 2.17 Å", "other_minima": [{"uncorrected_energy_over_this_in_hse06_ev": 0.28, "unpaired_electrons": 0}, {"uncorrected_energy_over_this_in_hse06_ev": 0.57, "unpaired_electrons": 2, "carriers": "some trapped elsewhere in the film"}], "unpaired_electrons_tried_in_either_method": [0, 2, 4], "starts": {"HSE06": 3, "r²SCAN": 13}, "largest_force_ev_per_angstrom": 0.032, "relaxed_positions_of_atoms_that_moved_over_0.15_angstrom": {"Nb1": [10.52, 2.76, 9.41], "Nb4": [0.02, 9.17, 7.81], "Nb7": [9.34, 8.73, 0.55], "Nb10": [2.71, 10.09, 9.09], "Nb12": [4.91, 0.83, 9.73], "Nb14": [2.05, 8.4, 4.8], "Nb15": [8.6, 5.88, 8.22], "Nb20": [5.18, 3.99, 8.44], "Nb24": [0.69, 5.17, 11.65], "O33": [3.6, 1.15, 11.14], "O38": [9.88, 7.29, 8.03], "O39": [10.96, 8.78, 11.78], "O42": [3.15, 0.31, 8.64], "O46": [3.88, 8.54, 8.9], "O47": [4.71, 7.08, 11.09], "O49": [0.69, 8.56, 6.03], "O57": [9.43, 1.27, 9.88], "O59": [10.83, 3.49, 11.05], "O64": [6.9, 4.03, 8.62], "O67": [7.9, 5.74, 6.54], "O68": [9.52, 4.23, 8.73], "O69": [1.8, 1.59, 6.16], "O73": [4.66, 10.78, 9.79], "O74": [3.38, 2.83, 8.0], "O76": [4.82, 2.96, 10.16], "O77": [1.49, 10.47, 7.65], "O78": [6.3, 0.62, 10.93], "O79": [2.17, 6.63, -0.13], "O82": [2.88, 5.76, 2.26], "O85": [4.7, 5.69, 8.83], "O87": [7.23, 6.58, 9.16], "O88": [1.17, 7.79, 3.21], "O90": [0.32, 5.31, 1.58], "O93": [5.43, 4.31, 6.45], "O95": [10.17, 9.9, 2.15], "O96": [6.32, 8.82, 10.31], "O99": [10.89, 6.18, 10.52], "O100": [10.37, 10.06, 9.42], "O104": [1.3, 8.56, 9.12], "Ru105": [10.56, 8.08, 9.93]}}], "notes_on_the_results": {"warnings": ["A later check found that this learned potential's quench tends to leave Nb₂O₅ too open. We haven't tested how that affects the defects."]}}